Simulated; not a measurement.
{"formula": "RbTlCaI4", "space_group": "I4mm", "property": "electric field gradients and quadrupole couplings", "method": {"name": "r²SCAN+rVV10", "program": "dft", "known_error": "In our tests on 74 crystals, 83 quadrupole couplings of various elements lay typically 10% from the measured ones, and within 25% four times in five, though small ones can be far off."}, "notes": ["The gradients are for atoms at rest. Vzz is the tensor's principal value of largest size. A coupling is the size of eQVzz/h, for the isotope's tabulated quadrupole moment Q (Stone, IAEA, INDC(NDS)-0833, 2021). A site's number counts its element's sites in the structure's order.", "Spin–orbit coupling is left out, which can move the gradients at and beside Tl and I. In our tests it moved some heavy elements' by next to nothing, and Bi's in Bi₂Se₃ by over half.", "We haven't compared a gradient at Tl with measurement, so the known error doesn't cover it.", "The remaining notes are on the crystal's structure and ground state.", "Without spin–orbit coupling, the gap in r²SCAN+rVV10 of a halide of Tl or Pb is typically about 10% too narrow.", "With spin–orbit coupling a gap in r²SCAN+rVV10 is usually too narrow, so it needn't be nearer the real one than the gap without."], "caution": "Some of these results are doubtful; see the notes after them.", "structure": {"cell": {"a": 6.009, "c": 17.8}, "sites": [["Rb", "2a", 0, 0, 0], ["Tl", "2a", 0, 0, 0.2714], ["Ca", "2a", 0, 0, 0.633], ["I", "2a", 0, 0, 0.4578], ["I", "2a", 0, 0, 0.8045], ["I", "4b", 0, 0.5, 0.1354]], "relaxed_in": "r²SCAN+rVV10", "starting_structure": "a calculated one from the Alexandria database"}, "values": {"sites": {"Rb": {"Vzz_1e21_V_per_m2": -2.25, "asymmetry": 0.0, "isotope": "87Rb", "quadrupole_coupling_size_MHz": 7.26, "highest_NQR_line_MHz": 3.63}, "Tl": {"Vzz_1e21_V_per_m2": -13.8, "asymmetry": 0.0}, "Ca": {"Vzz_1e21_V_per_m2": -0.41, "asymmetry": 0.0, "isotope": "43Ca", "quadrupole_coupling_size_MHz": 0.404, "highest_NQR_line_MHz": 0.087}, "I1": {"Vzz_1e21_V_per_m2": 14.8, "asymmetry": 0.0, "Vzz_axis": "along c (along its bonds to Ca and Tl)", "isotope": "127I", "quadrupole_coupling_size_MHz": 247, "highest_NQR_line_MHz": 74.0}, "I2": {"Vzz_1e21_V_per_m2": 4.48, "asymmetry": 0.0, "Vzz_axis": "along c (towards a neighbouring Ca)", "isotope": "127I", "quadrupole_coupling_size_MHz": 74.5, "highest_NQR_line_MHz": 22.4}, "I3": {"Vzz_1e21_V_per_m2": -7.9, "asymmetry": 0.95, "Vzz_axis": "along c", "isotope": "127I", "quadrupole_coupling_size_MHz": 131, "highest_NQR_line_MHz": 35.0}}}, "ground_state": {"method": "r²SCAN+rVV10", "program": "dft", "energy_above_hull_meV_per_atom": 96, "magnetic_order": "none"}, "notes_on_the_results": {"notes": ["By Löwdin's projections, I1's p orbital along the axis of Vzz holds 1.73 electrons, and the two across it 1.90 each on average; I2's p orbital along the axis of Vzz holds 1.82 electrons, and the two across it 1.86 each on average; I3's p orbital along the axis of Vzz holds 1.86 electrons, and the two across it 1.80 each on average. These counts move charge from anions to cations, so they compare only between sites with like neighbours, and to about 0.03 electron. In our tests an imbalance of under 0.2 electron followed the gradient poorly.", "Where the asymmetry is near 1, Vzz's sign and axis say little."]}, "run_times": {"this_property": ["r²SCAN+rVV10 single point with electric field gradients (7 atoms, 147 k-points): 34 s on 4 vCPUs (Intel Xeon).", "r²SCAN+rVV10 single point (7 atoms, 147 k-points): 35 s on 4 vCPUs (Intel Xeon).", "Together these used 4.6 vCPU-minutes."]}}